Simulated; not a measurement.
{"material": "amorphous AlYO₃ on monolayer MoS₂", "family": "amorphous insulators on monolayer channels", "design": {"channel": "MoS2", "host": "Y", "guest": "Al", "share": 0.5, "nitrogen": 0}, "what": "one periodic stack of amorphous AlYO₃ and monolayer MoS₂, with two interfaces", "formula": "Al24Mo12Y24H8O76S24", "method": "A stack is periodic, with one perfect trigonal prismatic sheet of 12 formula units between the two faces of a film of the insulator. The film was melted and quenched alone by the learned potential PET-MAD, with every mass set to 25 u, and four hydrogens on each face, which extra anions balance (two H₂O in an oxide). Restraints kept it within 21 Å, the anions apart, and each hydrogen on an anion near its face. That potential, with D3's dispersion, laid the sheet on the film and set the stack's height. Then r²SCAN+rVV10 relaxed its atoms for up to about eight steps at Γ, and r²SCAN at one other k-point lined up the sheet and the film's middle by the potentials at their atoms. The insulator's edges are medians over 6 cells of the glass alone, which PET-MAD quenched and r²SCAN relaxed. They are from PBE0 with 1/ε∞ of exact exchange, in one snapshot of PET-MAD's zero-point and 300 K vibrations. The sheet is cut from the 2H crystal, as r²SCAN+rVV10 relaxes that. Its edges are the free sheet's in HSE06, each moved as spin–orbit coupling moves r²SCAN's. The code is our DFT code, but for the crystal, the spin–orbit shifts and the glass's ε∞, which are VASP's.", "check_against_measurements": {"summary": "This method failed its check, against 20 barriers for holes by photoemission on MoS₂ and WS₂ of one or more layers. A change of insulator was 1.31 eV off (root mean square), where 0.5 was allowed and predicting no change gives 1.28. The values were 1.0 eV off, and the worst, one each of TiO₂ and ZnO, 2.5 eV. Three changes of channel on silica were 0.95 eV off, against 0.57. Six conduction edges by internal photoemission were from 0.4 eV too low to 1.4 eV too high. These figures are from before hydrogen was tethered to the anions in the melt. The channel's gap, which the barrier for electrons subtracts, is unchecked, as are the density, the permittivity and the bonds.", "properties": {}}, "caveats": ["The barriers rest on the dipoles of the film's faces, which the potential and the assumed amount of hydrogen set, and the standard errors leave that out. The potential feels no long-range field, and nothing keeps a film unpolarised. So a stack's barriers are for the film's middle, between faces whose own can differ by 2 eV. An insulator that is grown on a sheet may meet it quite differently, and its screening of the sheet's gap isn't included.", "A stack has a gap if r²SCAN gives it over 0.3 eV at its one k-point. The others are averaged in, and the mean is unsound if they are the majority.", "By our own rule, a cell is partly crystallised if its cations' strongest Bragg peak is over half a perfect crystal's. Glassy ones have 0.15 to 0.4 of it, and some lie between.", "The hybrid's gaps of these glasses can miss those of real films by about 2 eV either way. Silica's is 9.9 eV against a measured 8.9 (Afanas'ev and Stesmans, 2000).", "The quick quench leaves defects in some films, such as molecules of water, or silicon with under four anions."], "against_photoemission": "This very pair wasn't compared. In the check's Al₂O₃ on monolayer MoS₂, the insulator's conduction edge over the channel's valence edge is 0.31 eV above one group's measured value, and the barrier for holes is 0.61 eV below one group's measured value. In the check's Al₂O₃ on multilayer MoS₂, the barrier for holes is within 0.1 eV of the median of 2 series of measurements (whose values span 0.0 eV). In the check's Al₀.₅₇Hf₀.₄₃O₁.₇₂ on multilayer MoS₂, the barrier for holes is 0.18 eV below one group's measured value. In the check's Al₀.₇₁Hf₀.₂₉O₁.₆₅ on multilayer MoS₂, the barrier for holes is 0.25 eV below one group's measured value. This design may miss by another amount.", "this_stack": {"electron_barrier_ev": 3.257, "hole_barrier_ev": 1.073, "r2scan_gap_at_one_k_point_ev": 1.559}, "mean_of_all_stacks": {"electron_barrier_ev": 3.082, "hole_barrier_ev": 1.247, "percent_with_a_gap": 100.0}, "partly_crystallised": false, "strongest_bragg_peak_of_the_cations": 0.239, "closest_pair_across_without_hydrogen": {"atoms": "S–O", "angstrom": 2.6}, "hydrogens_on_no_anion": 0, "oxygens_with_two_or_more_hydrogens": 0, "quench_ps": 13.8, "structure_from_learned_potential": {"lattice_angstrom": [[11.0, 0.0, 0.0], [-5.5, 9.526, 0.0], [0.0, 0.0, 24.503]], "sites_fractional": [["Mo", 0.1618, 0.6749, 0.0589], ["S", 0.83, 0.3391, 0.9955], ["S", 0.83, 0.342, 0.1225], ["Mo", 0.3294, 0.0078, 0.0589], ["S", 0.9963, 0.6734, 0.994], ["S", 0.9938, 0.6759, 0.1204], ["Mo", 0.163, 0.174, 0.0585], ["S", 0.8285, 0.8415, 0.994], ["S", 0.8302, 0.8396, 0.1213], ["Mo", 0.33, 0.5057, 0.0586], ["S", 0.9961, 0.1734, 0.9954], ["S", 0.9969, 0.173, 0.1226], ["Mo", 0.4962, 0.8396, 0.0591], ["S", 0.1623, 0.5077, 0.9973], ["S", 0.1635, 0.5079, 0.1223], ["Mo", 0.496, 0.3407, 0.0588], ["S", 0.165, 0.0093, 0.9946], ["S", 0.1612, 0.0062, 0.1214], ["Mo", 0.664, 0.6736, 0.0577], ["S", 0.3295, 0.3399, 0.9952], ["S", 0.3292, 0.3398, 0.1223], ["Mo", 0.8312, 0.0068, 0.0591], ["S", 0.4962, 0.6738, 0.9949], ["S", 0.4982, 0.6724, 0.1208], ["Mo", 0.663, 0.1735, 0.0592], ["S", 0.3303, 0.8411, 0.9956], ["S", 0.3284, 0.8407, 0.1226], ["Mo", 0.829, 0.5073, 0.0579], ["S", 0.4962, 0.1744, 0.9962], ["S", 0.4965, 0.1745, 0.1224], ["Mo", 0.9956, 0.8411, 0.0568], ["S", 0.6618, 0.5061, 0.9946], ["S", 0.6638, 0.5081, 0.1216], ["Mo", 0.9958, 0.3389, 0.0594], ["S", 0.6641, 0.0053, 0.9967], ["S", 0.664, 0.0069, 0.1225], ["O", 0.6167, 0.4832, 0.4079], ["O", 0.7905, 0.5535, 0.3112], ["O", 0.9075, 0.1207, 0.8437], ["O", 0.897, 0.9194, 0.3788], ["Al", 0.9777, 0.5527, 0.8123], ["O", 0.4963, 0.9267, 0.6368], ["O", 0.8583, 0.5949, 0.8466], ["Y", 0.0107, 0.9386, 0.5498], ["Al", 0.9325, 0.0471, 0.4268], ["Al", 0.0212, 0.2963, 0.8359], ["Y", 0.7708, 0.6723, 0.7778], ["O", 0.2454, 0.378, 0.6662], ["Al", 0.4902, 0.3788, 0.784], ["Y", 0.9307, 0.4922, 0.2742], ["O", 0.0491, 0.1196, 0.7079], ["O", 0.058, 0.0628, 0.4747], ["O", 0.5179, 0.9855, 0.4295], ["O", 0.1762, 0.5856, 0.3101], ["O", 0.4984, 0.5494, 0.5227], ["O", 0.6282, 0.1103, 0.888], ["O", 0.4496, 0.1643, 0.3696], ["O", 0.2999, 0.6747, 0.5068], ["O", 0.1612, 0.4033, 0.8813], ["Y", 0.2857, 0.3388, 0.5769], ["O", 0.3449, 0.585, 0.6105], ["Y", 0.2428, 0.7794, 0.2563], ["Y", 0.8081, 0.4634, 0.4488], ["O", 0.8, 0.0213, 0.4727], ["O", 0.6392, 0.7706, 0.7131], ["Y", 0.5303, 0.9035, 0.7239], ["O", 0.7733, 0.0435, 0.6909], ["Al", 0.2162, 0.5407, 0.6678], ["Y", 0.7181, 0.8623, 0.629], ["O", 0.4513, 0.2878, 0.599], ["O", 0.5072, 0.254, 0.82], ["O", 0.9398, 0.3563, 0.5743], ["Al", 0.6731, 0.6015, 0.5527], ["O", 0.3365, 0.0179, 0.2538], ["Al", 0.04, 0.9568, 0.6899], ["O", 0.2111, 0.9858, 0.6826], ["Y", 0.7552, 0.688, 0.366], ["Y", 0.968, 0.2426, 0.5076], ["O", 0.7242, 0.8239, 0.2939], ["O", 0.7618, 0.5047, 0.5388], ["Al", 0.9756, 0.5371, 0.686], ["Al", 0.6002, 0.0423, 0.5828], ["Al", 0.4956, 0.2132, 0.5404], ["O", 0.4463, 0.7555, 0.2365], ["Al", 0.1926, 0.2787, 0.7266], ["O", 0.6563, 0.0084, 0.7946], ["O", 0.6149, 0.4657, 0.7291], ["O", 0.3394, 0.873, 0.7629], ["O", 0.7277, 0.2802, 0.3868], ["O", 0.1405, 0.8393, 0.3241], ["Al", 0.8106, 0.4002, 0.5811], ["Y", 0.589, 0.3579, 0.3224], ["O", 0.344, 0.2698, 0.7418], ["O", 0.7469, 0.8191, 0.8285], ["Al", 0.8621, 0.9863, 0.3183], ["O", 0.2742, 0.9547, 0.8512], ["O", 0.274, 0.517, 0.4052], ["O", 0.1533, 0.6443, 0.8299], ["Y", 0.3145, 0.5592, 0.8149], ["O", 0.5666, 0.8274, 0.545], ["O", 0.9295, 0.5808, 0.7479], ["Y", 0.4126, 0.4337, 0.4422], ["O", 0.9901, 0.2206, 0.4109], ["O", 0.2046, 0.9581, 0.4262], ["O", 0.0611, 0.6415, 0.2174], ["Al", 0.5644, 0.1634, 0.419], ["O", 0.1626, 0.871, 0.5493], ["Y", 0.338, 0.0667, 0.765], ["O", 0.818, 0.4601, 0.648], ["O", 0.2064, 0.7169, 0.4142], ["Y", 0.3142, 0.8757, 0.484], ["O", 0.1486, 0.3423, 0.7834], ["O", 0.4572, 0.7865, 0.343], ["O", 0.0692, 0.1692, 0.5774], ["O", 0.7824, 0.7781, 0.5264], ["Y", 0.2429, 0.0747, 0.3247], ["O", 0.2561, 0.2382, 0.3943], ["Al", 0.5411, 0.7365, 0.2903], ["O", 0.3679, 0.2997, 0.283], ["O", 0.5481, 0.1436, 0.7264], ["O", 0.9324, 0.8981, 0.6321], ["Y", 0.2696, 0.8733, 0.6254], ["O", 0.927, 0.6802, 0.4141], ["Al", 0.2259, 0.121, 0.4486], ["O", 0.4467, 0.0271, 0.5475], ["Y", 0.4895, 0.5609, 0.6895], ["O", 0.7317, 0.037, 0.3446], ["O", 0.4271, 0.7758, 0.8548], ["O", 0.7709, 0.0646, 0.5816], ["Al", 0.5924, 0.9064, 0.3899], ["O", 0.4922, 0.5295, 0.8039], ["O", 0.6054, 0.2577, 0.4808], ["O", 0.6329, 0.6253, 0.6191], ["Al", 0.2983, 0.8133, 0.8305], ["O", 0.0393, 0.1052, 0.3024], ["Y", 0.9424, 0.2088, 0.6425], ["Al", 0.6866, 0.8491, 0.4924], ["O", 0.6984, 0.2738, 0.278], ["Y", 0.1222, 0.3172, 0.3437], ["O", 0.9448, 0.8613, 0.7463], ["O", 0.9127, 0.3719, 0.8224], ["O", 0.2089, 0.3971, 0.502], ["O", 0.3508, 0.2222, 0.4991], ["O", 0.1427, 0.6601, 0.6549], ["Y", 0.8529, 0.998, 0.7689], ["Al", 0.18, 0.5267, 0.4671], ["O", 0.6174, 0.7798, 0.4264], ["Al", 0.2839, 0.6568, 0.3661], ["O", 0.0347, 0.4134, 0.688], ["Y", 0.6524, 0.917, 0.8728], ["O", 0.6511, 0.2317, 0.589], ["O", 0.339, 0.6207, 0.7239], ["Al", 0.0994, 0.7889, 0.3922], ["O", 0.9972, 0.4504, 0.4671], ["Al", 0.4211, 0.6565, 0.5479], ["Al", 0.7712, 0.2133, 0.3283], ["Y", 0.6829, 0.2147, 0.8093], ["O", 0.5093, 0.5691, 0.3119], ["Y", 0.5929, 0.3073, 0.6679], ["O", 0.9439, 0.3119, 0.3069], ["H", 0.4244, 0.0822, 0.2367], ["H", 0.4418, 0.4793, 0.2952], ["H", 0.4662, 0.7407, 0.1994], ["H", 0.3537, 0.2906, 0.244], ["H", 0.5965, 0.1455, 0.9174], ["H", 0.2959, 0.0003, 0.886], ["H", 0.8592, 0.6144, 0.8848], ["H", 0.1461, 0.4337, 0.9162]]}, "structure_after_r2scan": {"lattice_angstrom": [[11.0, 0.0, 0.0], [-5.5, 9.526, 0.0], [0.0, 0.0, 24.503]], "sites_fractional": [["Mo", 0.1389, 0.666, 0.0597], ["S", 0.8075, 0.3309, 0.9952], ["S", 0.8068, 0.3327, 0.1231], ["Mo", 0.3074, 0.9988, 0.0595], ["S", 0.9741, 0.665, 0.9942], ["S", 0.9718, 0.666, 0.122], ["Mo", 0.1408, 0.1655, 0.0589], ["S", 0.807, 0.833, 0.9942], ["S", 0.8077, 0.8306, 0.1224], ["Mo", 0.3062, 0.4973, 0.0587], ["S", 0.9739, 0.1658, 0.9956], ["S", 0.9744, 0.1649, 0.1233], ["Mo", 0.4733, 0.8309, 0.0594], ["S", 0.1387, 0.4997, 0.9971], ["S", 0.1405, 0.4994, 0.1233], ["Mo", 0.4737, 0.3319, 0.0587], ["S", 0.1422, 0.9997, 0.9949], ["S", 0.1393, 0.9976, 0.1226], ["Mo", 0.6417, 0.6651, 0.058], ["S", 0.3067, 0.3315, 0.9948], ["S", 0.3073, 0.3316, 0.1228], ["Mo", 0.8079, 0.9983, 0.0595], ["S", 0.4733, 0.6648, 0.9948], ["S", 0.4749, 0.6627, 0.1211], ["Mo", 0.6408, 0.165, 0.059], ["S", 0.3068, 0.8318, 0.9958], ["S", 0.3061, 0.8315, 0.1235], ["Mo", 0.8075, 0.4988, 0.0583], ["S", 0.4738, 0.1647, 0.9955], ["S", 0.4746, 0.1662, 0.1228], ["Mo", 0.9735, 0.8316, 0.0577], ["S", 0.6405, 0.4978, 0.9943], ["S", 0.6411, 0.4989, 0.1222], ["Mo", 0.9732, 0.3314, 0.0598], ["S", 0.6405, 0.996, 0.9964], ["S", 0.6407, 0.9982, 0.1232], ["O", 0.6222, 0.485, 0.4067], ["O", 0.7961, 0.5566, 0.3101], ["O", 0.9109, 0.1263, 0.8444], ["O", 0.9048, 0.9221, 0.3785], ["Al", 0.9837, 0.557, 0.8115], ["O", 0.5033, 0.9272, 0.6365], ["O", 0.8649, 0.5992, 0.846], ["Y", 0.0179, 0.9411, 0.5503], ["Al", 0.9389, 0.0482, 0.427], ["Al", 0.0274, 0.3016, 0.8356], ["Y", 0.7769, 0.6769, 0.7769], ["O", 0.2574, 0.3819, 0.6674], ["Al", 0.4972, 0.3799, 0.7846], ["Y", 0.941, 0.4991, 0.2761], ["O", 0.0567, 0.1226, 0.7083], ["O", 0.0644, 0.0645, 0.475], ["O", 0.5245, 0.9884, 0.4293], ["O", 0.1836, 0.5937, 0.3093], ["O", 0.5054, 0.5519, 0.5226], ["O", 0.636, 0.1173, 0.8894], ["O", 0.4566, 0.1656, 0.3682], ["O", 0.3059, 0.6761, 0.5061], ["O", 0.1644, 0.4101, 0.8824], ["Y", 0.2945, 0.3417, 0.5768], ["O", 0.3514, 0.5868, 0.61], ["Y", 0.2494, 0.7856, 0.2565], ["Y", 0.8139, 0.4651, 0.4488], ["O", 0.8067, 0.0231, 0.4728], ["O", 0.6506, 0.7723, 0.7146], ["Y", 0.5373, 0.9038, 0.7234], ["O", 0.7799, 0.0443, 0.6913], ["Al", 0.225, 0.5432, 0.6677], ["Y", 0.7266, 0.8639, 0.6294], ["O", 0.4583, 0.2891, 0.5989], ["O", 0.5178, 0.2564, 0.8203], ["O", 0.9468, 0.3571, 0.5741], ["Al", 0.6792, 0.6028, 0.553], ["O", 0.3423, 0.023, 0.252], ["Al", 0.0494, 0.9603, 0.6907], ["O", 0.2197, 0.9863, 0.6837], ["Y", 0.7614, 0.6898, 0.3657], ["Y", 0.9767, 0.2443, 0.5075], ["O", 0.7316, 0.8277, 0.2932], ["O", 0.7675, 0.5057, 0.5388], ["Al", 0.9842, 0.5395, 0.6855], ["Al", 0.607, 0.0423, 0.5822], ["Al", 0.5026, 0.2145, 0.5402], ["O", 0.4541, 0.7639, 0.2367], ["Al", 0.2001, 0.2811, 0.7273], ["O", 0.6628, 0.0091, 0.794], ["O", 0.6203, 0.4661, 0.7294], ["O", 0.3523, 0.8773, 0.7664], ["O", 0.7337, 0.2838, 0.3859], ["O", 0.1443, 0.8421, 0.3235], ["Al", 0.8179, 0.4014, 0.5807], ["Y", 0.5956, 0.3606, 0.3218], ["O", 0.3479, 0.2685, 0.7445], ["O", 0.7548, 0.8232, 0.8293], ["Al", 0.8695, 0.9892, 0.3182], ["O", 0.2783, 0.9555, 0.853], ["O", 0.2798, 0.5192, 0.4041], ["O", 0.1582, 0.6461, 0.8311], ["Y", 0.3225, 0.563, 0.8145], ["O", 0.572, 0.8305, 0.5446], ["O", 0.9379, 0.5854, 0.747], ["Y", 0.4182, 0.4356, 0.4419], ["O", 0.9971, 0.2211, 0.4104], ["O", 0.2116, 0.9604, 0.4259], ["O", 0.0687, 0.6459, 0.2161], ["Al", 0.5705, 0.1657, 0.4182], ["O", 0.1697, 0.8738, 0.5494], ["Y", 0.3461, 0.0678, 0.7655], ["O", 0.8261, 0.4617, 0.6477], ["O", 0.2126, 0.7194, 0.4135], ["Y", 0.3208, 0.8773, 0.4838], ["O", 0.1558, 0.3458, 0.7839], ["O", 0.4649, 0.7902, 0.3432], ["O", 0.0777, 0.1724, 0.5777], ["O", 0.7881, 0.7806, 0.5276], ["Y", 0.2479, 0.0774, 0.3249], ["O", 0.2626, 0.2392, 0.3944], ["Al", 0.5485, 0.7416, 0.2903], ["O", 0.3729, 0.3032, 0.2835], ["O", 0.5558, 0.1458, 0.726], ["O", 0.9415, 0.9017, 0.633], ["Y", 0.2774, 0.8756, 0.6247], ["O", 0.9329, 0.6814, 0.4132], ["Al", 0.232, 0.1226, 0.4491], ["O", 0.4531, 0.0284, 0.5474], ["Y", 0.4977, 0.563, 0.6897], ["O", 0.7393, 0.0405, 0.3448], ["O", 0.4321, 0.7775, 0.8581], ["O", 0.7782, 0.0646, 0.582], ["Al", 0.6001, 0.9098, 0.3902], ["O", 0.4977, 0.5303, 0.8043], ["O", 0.6108, 0.2592, 0.4801], ["O", 0.6397, 0.6258, 0.6195], ["Al", 0.3034, 0.8145, 0.8329], ["O", 0.0464, 0.1074, 0.3018], ["Y", 0.9489, 0.2093, 0.642], ["Al", 0.6928, 0.8512, 0.4925], ["O", 0.7057, 0.2763, 0.2773], ["Y", 0.129, 0.318, 0.3438], ["O", 0.955, 0.8664, 0.7475], ["O", 0.919, 0.3762, 0.8216], ["O", 0.2168, 0.3997, 0.5011], ["O", 0.3574, 0.2241, 0.4993], ["O", 0.1514, 0.6625, 0.6548], ["Y", 0.8608, 0.0016, 0.7688], ["Al", 0.186, 0.5283, 0.4665], ["O", 0.6245, 0.7821, 0.4263], ["Al", 0.291, 0.6605, 0.3657], ["O", 0.0432, 0.4154, 0.6879], ["Y", 0.6595, 0.9217, 0.8718], ["O", 0.6584, 0.2328, 0.5883], ["O", 0.3483, 0.6257, 0.724], ["Al", 0.1057, 0.7918, 0.392], ["O", 0.0031, 0.4519, 0.4664], ["Al", 0.4273, 0.6589, 0.5475], ["Al", 0.7788, 0.2167, 0.3279], ["Y", 0.6916, 0.2167, 0.8083], ["O", 0.5156, 0.5737, 0.3107], ["Y", 0.6005, 0.3095, 0.6673], ["O", 0.952, 0.3169, 0.3071], ["H", 0.4371, 0.087, 0.2404], ["H", 0.4464, 0.4829, 0.2952], ["H", 0.4704, 0.7441, 0.1999], ["H", 0.3566, 0.2921, 0.2447], ["H", 0.5578, 0.1226, 0.9045], ["H", 0.2448, 0.9718, 0.8866], ["H", 0.8658, 0.6179, 0.8843], ["H", 0.1444, 0.4572, 0.9111]]}, "definitions": "The barrier for holes is the channel's valence edge less the insulator's, and that for electrons is the insulator's conduction edge less the channel's. By our own rule, the glass's valence edge passes over one filled level for every 20 anions, which in oxides usually puts it 0.2 to 0.7 eV under the highest, and with nitrogen can put it further. Its conduction edge passes over up to as many empty levels that are spread over fewer than ten atoms.", "run_times": ["r²SCAN and HSE06 on the channel in our DFT code, 2 runs (3 to 12 atoms): 8 to 30 s each on 16 vCPUs (AMD EPYC, Intel Xeon).", "melt, quench and vibrations of the glass with PET-MAD, 6 runs (110 atoms): 1,494 to 2,301 s each on 4 vCPUs (AMD EPYC).", "r²SCAN relaxation of the glass in our DFT code, 6 runs (110 atoms): 90 to 662 s each on 16 vCPUs (AMD EPYC, Intel Xeon).", "levels of the glass in our DFT code, once with HSE06 and twice with dielectric-dependent PBE0, 6 runs (110 atoms): 173 to 328 s each on 16 vCPUs (AMD EPYC, Intel Xeon).", "melt and quench of the film with PET-MAD, 16 runs (132 atoms): 1,125 to 2,177 s each on 4 vCPUs (AMD EPYC, Intel Xeon).", "relaxation of the sheet on the film with PET-MAD and D3, 16 runs (168 atoms): 234 to 1,370 s each on 4 vCPUs (AMD EPYC, Intel Xeon).", "r²SCAN+rVV10 relaxation of the stack in our DFT code, 16 runs (168 atoms): 54 to 119 s each on 16 vCPUs (AMD EPYC)."]}